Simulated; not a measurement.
{"formula": "GeSb4Se7", "space_group": "P-3m1", "property": "quasiparticle band gap", "method": {"name": "G₀W₀ from HSE06, without phonons or spin–orbit coupling, but for the values that name the coupling", "program": "dft", "known_error": "In our tests on six crystals whose gaps in r²SCAN are too narrow to start from, G₀W₀ from HSE06 without spin–orbit coupling was 0.1 to 0.5 eV wider than the measured gap."}, "notes": ["For the gap with spin–orbit coupling, each band edge is moved as the coupling moves it in r²SCAN.", "The DFT code gives the quasiparticle levels, and our own scripts extrapolate them in plane waves and k-points and interpolate them onto a denser mesh of k-points.", "The remaining notes are on the crystal's structure and ground state.", "The ground state's two gaps alone don't show whether spin–orbit coupling has inverted the bands."], "structure": {"cell": {"a": 4.017, "c": 22.573}, "sites": [["Ge", "1a", 0, 0, 0], ["Sb", "2d", "1/3", "2/3", 0.1544], ["Sb", "2d", "1/3", "2/3", 0.4166], ["Se", "1b", 0, 0, 0.5], ["Se", "2c", 0, 0, 0.2228], ["Se", "2d", "1/3", "2/3", 0.6521], ["Se", "2d", "1/3", "2/3", 0.9298]], "relaxed_in": "r²SCAN+rVV10", "starting_structure": "a calculated one from the Alexandria database"}, "values": {"band_gap_eV": 0.52, "gap_type": "direct", "valence_top_at": "A", "conduction_bottom_at": "A", "least_direct_gap_eV": 0.52, "numerical_error_eV": 0.06, "quasiparticle_weight_at_valence_top": 0.77, "quasiparticle_weight_at_conduction_bottom": 0.79, "gap_between_the_same_states_in_HSE06_eV": 0.38, "gap_between_the_same_states_with_bare_exchange_eV": 3.5, "band_gap_with_spin_orbit_eV": 0.42, "least_direct_gap_with_spin_orbit_eV": 0.42}, "ground_state": {"method": "r²SCAN+rVV10", "program": "dft", "energy_above_hull_meV_per_atom": 25, "band_gap_eV": 0.23, "band_gap_with_spin_orbit_eV": 0.13, "magnetic_order": "none"}, "notes_on_the_results": {"notes": ["On 36 k-points, with the screening and the empty bands cut off at 100 eV, G₀W₀'s gap is an unconverged 0.38 eV. Extrapolating the mesh, from 25 and 36 points, changes that by +0.02 eV. Extrapolating the basis, by runs with harder PAW files and cutoffs of up to 260 eV on a coarser mesh, and by a remainder that is fitted to higher cutoffs in small cells, changes it by +0.12 eV. An edge lies between the mesh's points, where the correction is interpolated. The numerical error is about ±0.06 eV, mostly from the basis.", "With the coupling, r²SCAN's least direct gap is 0.15 eV. Its bands are taken not to be inverted, since the states on the gap's two sides don't exchange their weights on the elements."]}, "run_times": {"this_property": ["G₀W₀@HSE06 quasiparticle energies with their ground state, 5 runs (12 atoms): from 34 s (4 k-points, 876 bands, 105 eV screening cutoff) to 3.0 min (4 k-points, 3,109 bands, 260 eV screening cutoff) on 16 vCPUs (AMD EPYC), summing to 6.0 min.", "G₀W₀@HSE06 quasiparticle energies with their ground state (12 atoms, 4 k-points, 809 bands, 100 eV screening cutoff): 32 s on 4 vCPUs (AMD EPYC).", "r²SCAN+rVV10 single point with band energies (12 atoms, 144 k-points, bands at 9 k-points): 12 s on 4 vCPUs (AMD EPYC).", "r²SCAN single point, 2 runs (12 atoms): 6 s (36 k-points) and 10 s (162 k-points) on 4 vCPUs (AMD EPYC).", "r²SCAN single point with band energies (12 atoms, 144 k-points, bands at 71 k-points): 12 s on 16 vCPUs (AMD EPYC).", "r²SCAN single point with band energies, 2 runs (12 atoms, 144 k-points): 10 s (bands at 3 k-points) and 12 s (bands at 20 k-points) on 4 vCPUs (AMD EPYC).", "r²SCAN+SOC single point with band energies, 2 runs (12 atoms, 98 k-points): 16 s (bands at 8 k-points) and 19 s (with a search for the band edges over many further k-points) on 16 vCPUs (AMD EPYC).", "r²SCAN single point with band energies (12 atoms, 98 k-points, bands at 8 k-points): 14 s on 4 vCPUs (AMD EPYC).", "Together these used 1.9 vCPU-hours."]}}